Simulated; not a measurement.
{"formula": "NaInSiS4", "space_group": "Cmcm", "property": "relaxed structure and formation energy", "method": {"name": "r²SCAN", "program": "dft", "known_error": "On compounds other than oxides and halides in our tests, it missed measured formation enthalpies by 0.06 eV per atom and volumes by 1.6% on average. Its competing phases and elements may have used any of our builds. Put on one zero, their energies agreed within 0.13 meV per atom in nine of ten, but about one magnetic run in fifty ended in another state."}, "notes": ["A learned potential took the relaxation's first steps, and DFT finished it. No distortion of lower symmetry was looked for, except any that an order of spins or orbitals brings, so the crystal may be unstable against one.", "The hull is built from a list of measured and predicted phases of these elements, in the same method. Most of those were relaxed by a learned potential and then loosely by DFT, which in a few left the potential's cell as it was.", "A label such as S1 counts that element's sites, in the structure's order.", "Our list of phases has no other structure of this formula, so none was compared.", "The gap in r²SCAN is typically 20 to 30% too narrow, by our tests."], "values": {"formation_energy_eV_per_atom": -0.939, "energy_above_hull_meV_per_atom": 32, "cohesive_energy_eV_per_atom": 3.79, "band_gap_eV": 1.93, "gap_is_direct": false, "least_direct_gap_eV": 2.07, "density_g_per_cm3": 2.96, "volume_Å3_per_atom": 23.61, "magnetic_order": "none", "dimensions_of_bonding": 3, "is_polar": false, "nearest_neighbours_Å": {"Si–S": 2.13, "In–S": 2.47, "Na–S": 2.86}, "neighbours": {"Na": "6 S (4 at 2.86 and 2 at 2.87 Å) [NaS₆ octahedron, angles 82 to 98°]", "In": "4 S (2 at 2.47 and 2 at 2.50 Å) [InS₄, with angles of 84, 112 and 115°]", "Si": "4 S (2 at 2.13 and 2 at 2.14 Å) [SiS₄ tetrahedron, angles 102 to 113°]", "S1": "1 Si at 2.13 Å, 1 In at 2.47 Å (Si–S–In 107°) and 1 Na at 2.87 Å", "S2": "1 Si at 2.14 Å, 1 In at 2.50 Å (Si–S–In 87°) and 2 Na at 2.86 Å"}, "shortest_distances_of_other_pairs_Å": {"In–Si": 3.19, "Na–Na": 3.69}, "lowest_mixture_of_other_formulas": [{"formula": "Na2In2SiS6", "space_group": "Cc", "share_of_atoms": 0.786, "formation_energy_eV_per_atom": -1.029, "structure_is_from": "the Materials Project"}, {"formula": "SiS2", "space_group": "Ibam", "share_of_atoms": 0.214, "formation_energy_eV_per_atom": -0.759, "structure_is_from": "the Materials Project"}], "energy_above_that_mixture_meV_per_atom": 32}, "structure": {"cell": {"a": 7.678, "b": 11.655, "c": 7.387}, "sites": [["Na", "4a", 0, 0, 0], ["In", "4c", 0, 0.3648, 0.25], ["Si", "4c", 0, 0.6386, 0.25], ["S", "8f", 0, 0.246, 0.5266], ["S", "8g", 0.2181, 0.524, 0.25]], "relaxed_in": "r²SCAN", "before_relaxation": {"source": "a calculated one from the Alexandria database", "space_group": "Cmcm", "cell": {"a": 7.774, "b": 11.834, "c": 7.43}, "sites": [["Na", "4a", 0, 0, 0], ["In", "4c", 0, 0.3663, 0.25], ["Si", "4c", 0, 0.6376, 0.25], ["S", "8f", 0, 0.2478, 0.5269], ["S", "8g", 0.2169, 0.5241, 0.25]]}}, "notes_on_the_results": {"notes": ["Through its 6 S, Na shares edges with 2 Na, and corners with 6 In and 6 Si. Through its 4 S, In shares an edge with 1 Si, and corners with 6 Na and 2 Si. Through its 4 S, Si shares an edge with 1 In, and corners with 6 Na and 2 In.", "The formation energy is relative to bcc Na, tetragonal In, diamond Si and orthorhombic S₈.", "No moments survive from a start with parallel spins.", "The band gap is indirect, from the zone-boundary point k = (0, 1, 0) to Γ. The least direct gap lies at Γ. Here k is in the reciprocal axes of the conventional cell."]}, "run_times": {"relaxation_and_ground_state": ["The learned potential PET-MAD, first guess at the structure, which DFT may not use (14 atoms): 7 s on 4 vCPUs (AMD EPYC).", "r²SCAN single point, 2 runs (14 atoms): 15 s (36 k-points, spin-polarised) and 19 s (128 k-points) on 4 vCPUs (Intel Xeon).", "r²SCAN relaxation (14 atoms, 36 k-points, 6 steps): 19 s on 4 vCPUs (Intel Xeon).", "r²SCAN single point with band energies (14 atoms, 36 k-points, bands at 55 k-points): 8 s on 16 vCPUs (Intel Xeon).", "r²SCAN single point with band energies (14 atoms, 36 k-points, bands at 22 k-points): 12 s on 4 vCPUs (Intel Xeon).", "Together these used 6.9 vCPU-minutes."]}}